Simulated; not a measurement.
{"formula": "WTe2", "space_group": "Pmn2_1", "property": "the optical frequencies, with the atoms that move in each", "method": {"name": "lattice dynamics at Γ, starting from the crystal as relaxed in optB86b-vdW", "program": "VASP 6.6.1", "run_in": "optB86b-vdW", "as_run": ["VASP calculated the vibrations at Γ from displacements in optB86b-vdW, for the relaxed crystal."], "in_general": "The harmonic frequencies at the zone centre of the primitive cell are calculated in the ground state's own method and magnetic order, for a metal or an insulator. They leave out the longitudinal shift, anharmonicity and the rest of the zone, so they can't show that a crystal is stable. Against 15 or more crystals' measurements, r²SCAN's and HSE06's highest frequency was typically 2 or 3% off, more if soft. Our DFT code gives the force constants, or VASP the forces on displaced atoms, from which our own scripts take them. The scripts impose the crystal's symmetry and the acoustic sum rule, and find the modes."}, "notes": ["VASP calculated the vibrations at Γ from displacements in optB86b-vdW, for the relaxed crystal."], "caution": "Some of these results are doubtful; see the notes after them.", "structure": {"cell": {"a": 3.497, "b": 6.284, "c": 14.216}, "sites": [["W", "2a", 0, 0.0485, 0], ["W", "2a", 0, 0.5973, 0.4846], ["Te", "2a", 0, 0.2011, 0.3894], ["Te", "2a", 0, 0.3052, 0.8444], ["Te", "2a", 0, 0.6522, 0.0951], ["Te", "2a", 0, 0.8525, 0.6402]], "relaxed_in": "optB86b-vdW", "starting_structure": "a calculated one from the Materials Project"}, "values": {"lowest_optical_vibration_at_Γ_in_cm⁻¹": 8, "highest_vibration_at_Γ_without_the_longitudinal_shift_in_cm⁻¹": 232}, "notes_on_the_results": {"notes": ["Optical vibrations at Γ in cm⁻¹, each with the element that has the largest share of its kinetic energy: 8 (57% Te), 23 (57% Te), 27 (55% Te), 77 (83% Te), 86 (64% Te), 86 (84% Te), 88 (64% Te), 109 (99% Te), 110 (100% Te), 113 (94% Te), 113 (83% Te), 115 (92% Te), 117 (82% Te), 123 (94% Te), 128 (82% Te), 128 (91% Te), 130 (92% Te), 132 (88% Te), 132 (81% Te), 151 (51% W), 151 (50% W), 154 (89% Te), 158 (86% Te), 159 (63% W), 160 (64% W), 170 (61% Te), 171 (62% Te), 205 (81% W), 206 (82% W), 209 (62% W), 210 (61% W), 231 (51% W), 232 (51% Te).", "The lowest frequency is too near zero to tell whether the crystal would distort, since for such a vibration a real one under 20 cm⁻¹ can't be told from an imaginary one.", "Each element's frequency in cm⁻¹, if one of its atoms moved in every primitive cell, all in step, with the other atoms held, as a root mean square over sites and directions: W 155 and Te 129. That leaves out the forces between an atom and its own copies, the nearest 3.5 Å away, so an atom that moved alone could be far faster. The root mean square of all the frequencies at Γ, with the three acoustic ones as zero, is 138 cm⁻¹."], "on_the_method": {"caveats": ["The lowest frequency is too near zero to tell whether the crystal would distort, since for such a vibration a real one under 20 cm⁻¹ can't be told from an imaginary one."]}}, "run_times": {"this_calculation": ["VASP, optB86b-vdW forces in one displaced cell for Γ phonons, 24 runs (12 atoms, 294 k-points): 5.3 to 10 min each on 16 vCPUs, summing to 3.0 h."]}}